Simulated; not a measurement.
{"formula": "Sr2Ir3AgGe4", "space_group": "P-4m2", "property": "Bader charges", "method": {"name": "r²SCAN, with Bader's analysis of the density", "program": "our DFT code", "known_error": "In our tests on over 100 crystals, our DFT code's and VASP's mean charges of an element differed by 0.01 e in the median, and by about 0.3 e at most, in perchlorates, where our DFT code's match a calculation with all the electrons."}, "notes": ["Sites are numbered by element in the order of the structure's list, and are given only where an element's atoms differ by 0.05 e or more.", "A Bader charge is not an oxidation state: in a salt it's usually smaller, and in an alloy it also counts how the atoms share the space.", "Our own script averages the atoms' charges, and gives any maximum of the density on a bond between two like atoms of a non-metal or metalloid to those atoms.", "Electrons between the atoms, as in an electride, count as an atom's unless the density has a maximum there.", "The values leave out spin–orbit coupling."], "values": {"mean_charges_e": {"Sr": 1.41, "Ir": -1.12, "Ag": -0.19, "Ge": 0.19}, "charges_of_unlike_sites_e": {"Ir1": -0.95, "Ir2": -1.21, "Ge1": 0.31, "Ge2": 0.31, "Ge3": 0.06}, "mean_basin_volumes_Å3": {"Sr": 17.4, "Ir": 24.4, "Ag": 19.1, "Ge": 16.8}}, "structure": {"cell": {"a": 4.38, "c": 10.132}, "sites": [["Sr", "2g", 0, 0.5, 0.2556], ["Ir", "1a", 0, 0, 0], ["Ir", "2g", 0, 0.5, 0.6216], ["Ag", "1b", 0.5, 0.5, 0], ["Ge", "1c", 0.5, 0.5, 0.5], ["Ge", "1d", 0, 0, 0.5], ["Ge", "2g", 0, 0.5, 0.8655]], "relaxed_in": "r²SCAN", "starting_structure": "a calculated one from the Alexandria database"}, "ground_state": {"method": "r²SCAN", "program": "our DFT code", "energy_above_hull_meV_per_atom": 113, "magnetic_order": "none"}, "run_times": {"this_property": ["Our DFT code, r²SCAN single point with Bader charges (10 atoms, 432 k-points): 47 s on 4 vCPUs (Intel Xeon)."]}}